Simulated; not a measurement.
{"formula": "TiCo4Al", "space_group": "F-43m", "property": "relaxed structure and formation energy", "method": {"name": "r²SCAN", "program": "dft", "known_error": "On magnetic metals in our tests, it missed measured formation enthalpies by 0.08 eV per atom and volumes by 2% on average. Its competing phases and elements may have used any of our builds. Put on one zero, their energies agreed within 0.13 meV per atom in nine of ten, but about one magnetic run in fifty ended in another state."}, "notes": ["A learned potential took the relaxation's first steps, and DFT finished it. No distortion of lower symmetry was looked for, except any that an order of spins or orbitals brings, so the crystal may be unstable against one.", "The hull is built from a list of measured and predicted phases of these elements, in the same method. Most of those were relaxed by a learned potential and then loosely by DFT, which in a few left the potential's cell as it was.", "In our tests the cohesive energies of 22 transition metals missed by 0.4 eV per atom on average, and a compound carries its elements' errors in proportion.", "The states at the Fermi level are averaged over about 0.1 eV.", "The formation energy is relative to ω-Ti (lower in r²SCAN than its usual form), ferromagnetic fcc Co (lower in r²SCAN than its usual form) and fcc Al.", "Our list of phases has no other structure of this formula, so none was compared.", "r²SCAN puts the magnetic metals Cr, Fe and Co too low in energy beside many of their compounds, so one that has been made can seem unstable, most of all where that element is among its competing phases. In our tests, the formation energies of CoSb, Co₂P, Zr₂Co, HfCo₂, FeGe, FeSi and Cr₃Si lay about 0.1 to 0.2 eV per atom above measured ones, but those of Pt's alloys with Cr or Fe (CrPt₃, FePt, FePt₃ and Fe₃Pt) lay about as far below.", "r²SCAN can give a metal moments that are too large, or that the real one lacks, and can choose the wrong order."], "structure": {"cell": {"a": 6.645}, "sites": [["Ti", "4a", 0, 0, 0], ["Co", "16e", 0.6252, 0.6252, 0.6252], ["Al", "4c", 0.25, 0.25, 0.25]], "relaxed_in": "r²SCAN", "before_relaxation": {"source": "a calculated one from the Alexandria database", "space_group": "F-43m", "cell": {"a": 6.625}, "sites": [["Ti", "4a", 0, 0, 0], ["Co", "16e", 0.6245, 0.6245, 0.6245], ["Al", "4c", 0.25, 0.25, 0.25]]}}, "values": {"formation_energy_eV_per_atom": -0.242, "energy_above_hull_meV_per_atom": 161, "cohesive_energy_eV_per_atom": 4.77, "band_gap_eV": 0.0, "states_at_fermi_level_per_eV_per_atom": 1.04, "unenhanced_sommerfeld_coefficient_mJ_per_K2_per_mol_of_atoms": 2.45, "density_g_per_cm3": 7.03, "volume_Å3_per_atom": 12.23, "magnetic_order": "ferrimagnetic", "kind_of_order_is_decided_in_this_method": true, "net_moment_μB_per_formula_unit": 5.27, "dimensions_of_bonding": 3, "is_polar": false, "nearest_neighbours_Å": {"Co–Co": 2.35, "Ti–Co": 2.75, "Co–Al": 2.76}, "neighbours": {"Ti": "12 Co at 2.75 Å and 4 Al at 2.88 Å", "Co": "6 Co at 2.35 Å, 3 Ti at 2.75 Å and 3 Al at 2.76 Å [icosahedron]", "Al": "12 Co at 2.76 Å and 4 Ti at 2.88 Å"}, "lowest_mixture_of_other_formulas": [{"formula": "Co2TiAl", "space_group": "Fm-3m", "share_of_atoms": 0.667, "formation_energy_eV_per_atom": -0.604, "structure_is_from": "the Materials Project"}, {"formula": "Co", "share_of_atoms": 0.333}], "energy_above_that_mixture_meV_per_atom": 161}, "run_times": {"relaxation_and_ground_state": ["The learned potential PET-OMat, first guess at the structure, which DFT may not use (6 atoms): 13 s on 4 vCPUs (AMD EPYC).", "r²SCAN single point (6 atoms, 5×5×5 k-mesh, spin-polarised): 18 s on 4 vCPUs (Intel Xeon).", "r²SCAN relaxation (6 atoms, 8×8×8 k-mesh, spin-polarised, 5 steps): 9 s on 4 vCPUs (AMD EPYC).", "r²SCAN relaxation, 3 runs (spin-polarised): from 8 s (6 atoms, 8×8×8 k-mesh, 8 steps) to 20 s (12 atoms, 256 k-points, 6 steps) on 16 vCPUs, summing to 41 s.", "r²SCAN single point, 14 runs: from 3 s (6 atoms, 432 k-points, light settings) to 31 s (6 atoms, 12×12×12 k-mesh, spin-polarised) on 4 vCPUs, summing to 2.7 min.", "r²SCAN single point, 2 runs (12 atoms, spin-polarised): 23 s (216 k-points, light settings) and 23 s (864 k-points) on 16 vCPUs.", "r²SCAN single point with band energies (6 atoms, 12×12×12 k-mesh, bands at 108 k-points, spin-polarised): 43 s on 4 vCPUs (Intel Xeon).", "Together these used 39 vCPU-minutes."]}}